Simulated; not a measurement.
{"formula": "Mn6Fe7", "space_group": "R-3m", "property": "orbital make-up of the electronic states", "method": {"name": "r²SCAN, with Löwdin's projections of the states", "program": "our DFT code", "known_error": "In our tests on 61 crystals, our DFT code and VASP agreed within 0.05 eV on a centre and 1 point on a share nine times in ten, but another choice of orbitals often changes a share by 10 to 60% of itself, and typically moves a centre by 0.1 eV, or by 0.3 for an early metal's d and 0.7 for a metal's p."}, "notes": ["Our DFT code projects the states on free atoms' orbitals, made orthogonal by Löwdin's method, and our own script averages over energy, so counts and shares are approximate.", "A shell's centre is the mean energy of the middle 80% of its filled states, over all its element's atoms, and its marks are the means around their 10% and 90% points. Its count includes its share of the bonds, so a formally empty shell has one too.", "Energies are from the Fermi level, and states are counted down to −12 eV. A shell may have gaps between its marks, so its centre is a mean and needn't be a level. Weight in a distant band can pull a mark far out, and the centre too.", "Densities of states are of both spins, and are converged to about 5%, except beside narrow peaks and in dips. Those at the Fermi level are averaged over about 0.1 eV, so beside a steep edge they take in its tail.", "The rest of the states lies in shells that aren't named, such as most elements' outer s, or in no orbital, as between the atoms. Most metals' empty p shells aren't projected on, so their neighbours' counts and shares take in part of that weight.", "The remaining notes are on the crystal's structure and ground state.", "r²SCAN puts the magnetic metals Cr, Fe and Co too low in energy beside many of their compounds, so one that has been made can seem unstable, most of all where that element is among its competing phases.", "r²SCAN can give a metal moments that are too large, or that the real one lacks, and can choose the wrong order.", "r²SCAN's large moments on Mn made several metals' volumes over 5% too large in our tests."], "structure": {"cell": {"a": 4.737, "c": 25.777}, "sites": [["Mn", "6c", 0, 0, 0.1651], ["Mn", "6c", 0, 0, 0.3494], ["Mn", "6c", 0, 0, 0.4534], ["Fe", "3a", 0, 0, 0], ["Fe", "18h", 0.1646, 0.8354, 0.743]], "relaxed_in": "r²SCAN", "starting_structure": "a calculated one from the Alexandria database"}, "values": {"filled_shells": {"Mn 3d": {"electrons_per_atom": 5.6, "centre_eV": -2.98, "lower_mark_eV": -4.5, "upper_mark_eV": -1.0}, "Fe 3d": {"electrons_per_atom": 6.8, "centre_eV": -2.4, "lower_mark_eV": -4.4, "upper_mark_eV": -0.7}}, "states_at_the_fermi_level_per_eV_per_atom": 0.52, "mean_states_per_eV_per_atom_in_ranges_from_the_fermi_level": {"−1.5 to 0 eV": 1.23, "−0.3 to 0 eV": 0.65, "0 to 0.3 eV": 0.43, "0 to 1.5 eV": 0.88}, "shares_at_the_fermi_level_percent": {"Fe 3d": 51, "Mn 3d": 31, "the rest": 18}, "states_at_the_fermi_level_per_eV_per_atom_of_its_element": {"Mn 3d": 0.34, "Fe 3d": 0.49}}, "ground_state": {"method": "r²SCAN", "program": "our DFT code", "energy_above_hull_meV_per_atom": 35, "magnetic_order": "antiferromagnetic"}, "notes_on_the_results": {"notes": ["Within 1.5 eV of the Fermi level the density of states, per eV and atom and averaged over about 0.1 eV, is highest (1.86) at −1.25 eV. Within 1.5 eV of the Fermi level it is lowest (0.42) at +0.20 eV."]}, "run_times": {"this_property": ["Our DFT code, r²SCAN single point with density of states (26 atoms, 9×9×9 k-mesh, 16×16×16 k-mesh for the density of states, spin-polarised): 4.8 min on 16 vCPUs (AMD EPYC)."]}}